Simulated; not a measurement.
{"formula": "CaRhO3", "space_group": "Cmcm", "property": "pair of antisites", "of": {"defect": "Ca and Rh on each other's sites", "charge": 0}, "method": {"name": "r²SCAN supercell, relaxed in a fixed cell", "program": "dft", "known_error": "It wasn't checked against measurement; in our tests larger cells changed it by up to 0.52 eV, and may change it by more where the two atoms aren't neighbours or leave their sites."}, "notes": ["Two nearby atoms of unlike elements, from among Ca and Rh, were exchanged in a ferromagnetic supercell of 60 atoms that repeats every 9.3 Å, and all atoms were relaxed in the fixed cell.", "The remaining notes are on the crystal's structure and ground state.", "Without a U, r²SCAN can turn an insulating oxide or halide with moments into a metal.", "r²SCAN can give a metal moments that are too large, or that the real one lacks, and can choose the wrong order."], "caution": "The crystal's structure or ground state is in some doubt; see the notes after the results.", "structure": {"cell": {"a": 3.107, "b": 9.788, "c": 7.288}, "sites": [["Ca", "4c", 0, 0.2504, 0.25], ["Rh", "4a", 0, 0, 0], ["O", "4c", 0, 0.9244, 0.25], ["O", "8f", 0, 0.3732, 0.5522]], "relaxed_in": "r²SCAN", "starting_structure": "a calculated one from the Materials Project"}, "values": {"energy_to_exchange_two_nearby_atoms_eV": 3.59}, "ground_state": {"method": "r²SCAN", "program": "dft", "energy_above_hull_meV_per_atom": 0, "magnetic_order": "ferromagnetic", "kind_of_order_is_decided_in_this_method": false}, "notes_on_the_results": {"notes": ["The cheapest pair is Ca–Rh (3.42 Å), whose exchange takes 3.59 eV.", "The mean distance to the atoms that were nearest to each site goes from 2.42 to 2.37 Å with Rh on Ca's site (8 O, which end at 1.94 to 3.00 Å) and from 2.01 to 2.22 Å with Ca on Rh's site (6 O). Those atoms are each site's nearest before the swap, and needn't be so afterwards. The only distance that shortens by 0.4 Å or more, to under 3.6 Å, is O–Rh, from 2.51 to 1.94 Å.", "The exchanged atoms' moments: Rh +0.1 μB, against +0.5 on its own site. Each is counted in a sphere whose size follows the atom's shortest bond, so part of a change can come from that.", "A learned potential (PET-OMat) gave DFT its first guesses, and found no other low minimum by pushing the atoms around this pair, leaving aside any in which it goes back. Also relaxed: Ca–Rh (3.05 Å) from its first guess, 0.26 eV higher; Ca–Rh (3.05 Å) from a pushed guess, 0.32 eV higher. That comparison is only on the relaxation's coarser k-points.", "The remaining notes are on the crystal's structure and ground state.", "The magnetic order is undecided, since the lowest states are too close to rank with confidence.", "The ground state leaves out spin–orbit coupling, which is strong on Rh, and can change or remove the moments, and with them the order and any gap."]}, "run_times": {"this_property": ["The learned potential PET-OMat, relaxations of a supercell with an antisite pair (60 atoms, 2 defect positions): 36 s on 16 vCPUs (AMD EPYC).", "r²SCAN relaxation in a fixed cell, 4 runs (60 atoms, 3×3×3 k-mesh, spin-polarised, 5 steps): 54 to 92 s each on 16 vCPUs (AMD EPYC), summing to 4.8 min.", "r²SCAN single point, 8 runs (spin-polarised): from 47 s (60 atoms, 3×3×3 k-mesh) to 7.7 min (60 atoms, 240 k-points) on 16 vCPUs (AMD EPYC), summing to 15 min.", "r²SCAN single point (10 atoms, 162 k-points, spin-polarised): 14 s on 4 vCPUs (AMD EPYC).", "Together these used 5.4 vCPU-hours.", "Its runs, timed or not, include those on the perfect crystal."]}}